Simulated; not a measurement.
{"formula": "CoPO4", "space_group": "Pna2_1", "property": "effective masses", "method": {"name": "r²SCAN+U without spin–orbit coupling or phonons, as the bare bands' conductivity masses, averaged over each edge's carriers at 300 K", "program": "The DFT code and BoltzTraP2 26.3.1"}, "notes": ["A carrier's mass is the harmonic mean over directions.", "The distance to the next band is the least at one k-point, among the states within 0.1 eV of the edge.", "The moments are held in their order, which a real crystal may have lost at 300 K. Another order, even of nearly the same energy, can halve or double a heavy mass.", "Values are capped at 50 mₑ. A heavier mass is only rough, and the interpolation's noise can make it far too light.", "These masses can depend strongly on the U, and with the same U two codes differed by a quarter in one of our tests. Real carriers in such a crystal may hop as small polarons, which are left out.", "Coordinates of k are in the reciprocal axes of the conventional cell.", "The remaining notes are on the crystal's structure and ground state.", "In our tests on oxides, the gap in r²SCAN with a U missed measured ones by 0.5 eV on average, and was about as often too wide as too narrow.", "r²SCAN+U can choose the wrong magnetic order, or give one to a crystal that really has none."], "caution": "Some of these results are doubtful; see the notes after them.", "values": {"electron_mass_mₑ": 15, "electron_masses_by_direction_mₑ": {"along a": 11, "along b": 11, "along c": "over 50"}, "electron_density_of_states_mass_mₑ": 10, "effective_density_of_conduction_states_at_300_K_per_cm3": 8.4e+20, "conduction_bottom_at": "zone-boundary point k = (0, 0.5, 0)", "distance_to_the_next_conduction_band_of_its_spin_eV": 0.0, "hole_mass_mₑ": 18, "hole_masses_by_direction_mₑ": {"along b": 16, "along a": 16, "along c": 28}, "hole_density_of_states_mass_mₑ": 19, "effective_density_of_valence_states_at_300_K_per_cm3": 2.1e+21, "valence_top_at": "near k = (0, 0.36, 0)", "distance_to_the_next_valence_band_of_its_spin_eV": 0.0}, "structure": {"cell": {"a": 10.43, "b": 5.08, "c": 6.657}, "sites": [["Co", "4a", 0.1527, 0.1667, 0], ["P", "4a", 0.0963, 0.6687, 0.2552], ["O", "4a", 0.0433, 0.2516, 0.7942], ["O", "4a", 0.1028, 0.3708, 0.2166], ["O", "4a", 0.1448, 0.8126, 0.0669], ["O", "4a", 0.1769, 0.7346, 0.4423]], "relaxed_in": "r²SCAN+U (U = 2.3 eV on Co)", "starting_structure": "a calculated one from the Materials Project"}, "ground_state": {"method": "r²SCAN+U", "program": "dft", "energy_above_hull_meV_per_atom": 68, "magnetic_order": "antiferromagnetic"}, "notes_on_the_results": {"notes": ["Electrons, whose edge lies at the zone-boundary point k = (0, 0.5, 0): 11.1 mₑ along a, 11.3 along b and 60 along c, with a harmonic mean of 15.4. Their density-of-states mass, with all bands and valleys, is 10.4 mₑ. At the edge's own wavevector, the next band of its spin lies 0.11 eV higher. Among the states within 0.1 eV of the edge, that vertical distance falls to zero.", "The valence band comes within 0.02 eV of its top at the zone-boundary point k = (0, 0.5, 0) too.", "The gap of these bands, 1.68 eV, is well under HSE06's, 3.07, but HSE06 can overstate the gaps of such compounds, so either may be the nearer.", "The remaining notes are on the crystal's structure and ground state.", "Another structure of this formula, one from the Materials Project in space group Cmcm, lies 53 meV per atom below the crystal.", "Another structure of this formula, one from the Materials Project in space group Pnma, lies 46 meV per atom below the crystal."], "on_the_method": {"known_error": "We have no test on magnets or on bands as narrow as its electrons' and holes', whose masses depend strongly on the functional and the U, and whose real carriers often hop as small polarons."}}, "run_times": {"this_property": ["r²SCAN+U single point with band energies, 6 runs (24 atoms, 108 k-points, spin-polarised): from 31 s (bands at 1 k-point) to 2.1 min (bands at 320 k-points) on 16 vCPUs (AMD EPYC), summing to 8.0 min.", "BoltzTraP2, band interpolation and Boltzmann transport (24 atoms, 20 bands, 333 irreducible k-points): 7 s on 4 vCPUs (AMD EPYC).", "Together these used 2.1 vCPU-hours."]}}